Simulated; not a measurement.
{"formula": "Pt5Cu2Ga", "space_group": "Pbam", "property": "relaxed structure and formation energy", "method": {"name": "r²SCAN", "program": "our DFT code", "known_error": "On alloys and other crystals with few anions or none in our tests, it missed measured formation enthalpies by 0.05 eV per atom and volumes by 1.5% on average. Its competing phases and elements may have used any of our builds. Put on one zero, their energies agreed within 0.13 meV per atom in nine of ten, but about one magnetic run in fifty ended in another state."}, "notes": ["A learned potential took the relaxation's first steps, and DFT finished it. No distortion of lower symmetry was looked for, except any that an order of spins or orbitals brings, so the crystal may be unstable against one.", "The values with spin–orbit coupling rest on a further run, with no atom moved. All the others leave it out. In our tests on six compounds, our DFT code and VASP differed by 0.01 eV per atom on average in the coupling's effect on the formation energy.", "The hull is built from a list of measured and predicted phases of these elements, in the same method. Most of those were relaxed by a learned potential and then loosely by DFT, which in a few left the potential's cell as it was.", "In our tests the cohesive energies of 22 transition metals missed by 0.4 eV per atom on average, and a compound carries its elements' errors in proportion.", "The states at the Fermi level are averaged over about 0.1 eV.", "A label such as Pt1 counts that element's sites, in the structure's order.", "The formation energy is relative to fcc Pt, fcc Cu and α-Ga.", "Our list of phases has no other structure of this formula, so none was compared."], "structure": {"cell": {"a": 5.396, "b": 10.693, "c": 3.942}, "sites": [["Pt", "2a", 0, 0, 0], ["Pt", "4g", 0.0391, 0.2579, 0], ["Pt", "4h", 0.2143, 0.6125, 0.5], ["Cu", "4h", 0.2094, 0.8659, 0.5], ["Ga", "2c", 0, 0.5, 0]], "relaxed_in": "r²SCAN", "before_relaxation": {"source": "a calculated one from the Alexandria database", "space_group": "Pbam", "cell": {"a": 5.476, "b": 10.774, "c": 3.973}, "sites": [["Pt", "2a", 0, 0, 0], ["Pt", "4g", 0.0386, 0.2572, 0], ["Pt", "4h", 0.2153, 0.6137, 0.5], ["Cu", "4h", 0.2109, 0.8667, 0.5], ["Ga", "2c", 0, 0.5, 0]]}}, "values": {"formation_energy_eV_per_atom": -0.32, "energy_above_hull_meV_per_atom": 16, "cohesive_energy_eV_per_atom": 5.2, "band_gap_eV": 0.0, "states_at_fermi_level_per_eV_per_atom": 0.56, "unenhanced_sommerfeld_coefficient_mJ_per_K2_per_mol_of_atoms": 1.31, "density_g_per_cm3": 17.12, "volume_Å3_per_atom": 14.22, "magnetic_order": "none", "formation_energy_with_spin_orbit_eV_per_atom": -0.297, "band_gap_with_spin_orbit_eV": 0.0, "states_at_fermi_level_with_spin_orbit_per_eV_per_atom": 0.58, "dimensions_of_bonding": 3, "is_polar": false, "nearest_neighbours_Å": {"Pt–Ga": 2.58, "Pt–Cu": 2.66}, "neighbours": {"Pt1": "4 Cu at 2.69 Å, 2 Ga at 2.70 Å and 6 Pt (2 at 2.77 and 4 at 2.78 Å) [cuboctahedron]", "Pt2": "1 Ga at 2.60 Å, 4 Cu (2 at 2.66 and 2 at 2.73 Å) and 7 Pt (2 at 2.70, 3 at 2.77 and 2 at 2.84 Å) [cuboctahedron]", "Pt3": "2 Ga at 2.58 Å, 4 Cu at 2.67 to 2.73 Å and 6 Pt (2 at 2.77, 2 at 2.78 and 2 at 2.84 Å) [cuboctahedron]", "Cu": "10 Pt at 2.66 to 2.73 Å and 2 Ga at 2.90 Å [cuboctahedron]", "Ga": "8 Pt (4 at 2.58, 2 at 2.60 and 2 at 2.70 Å) and 4 Cu at 2.90 Å [cuboctahedron]"}, "shortest_distances_of_other_pairs_Å": {"Cu–Cu": 3.65, "Ga–Ga": 3.94}, "lowest_mixture_of_other_formulas": [{"formula": "Pt3Cu2Ga", "space_group": "C2/m", "share_of_atoms": 0.5, "formation_energy_eV_per_atom": -0.419, "structure_is_from": "our own calculations"}, {"formula": "Pt3Cu", "space_group": "Cmmm", "share_of_atoms": 0.333, "formation_energy_eV_per_atom": -0.141, "structure_is_from": "Alexandria"}, {"formula": "Pt3Ga", "space_group": "P4/mbm", "share_of_atoms": 0.167, "formation_energy_eV_per_atom": -0.48, "structure_is_from": "the Materials Project"}], "energy_above_that_mixture_meV_per_atom": 16}, "notes_on_the_results": {"notes": ["The relaxed crystal is itself among the listed phases, one from Alexandria.", "No lower state came from starting with parallel or opposed spins."]}, "run_times": {"relaxation_and_ground_state": ["The learned potential PET-MAD, first guess at the structure, which DFT may not use (16 atoms): 15 s on 4 vCPUs (AMD EPYC).", "Our DFT code, r²SCAN single point, 2 runs (16 atoms): 28 s (140 k-points, light settings) and 54 s (48 k-points, spin-polarised) on 4 vCPUs (Intel Xeon).", "Our DFT code, r²SCAN single point, 11 runs (16 atoms): from 9 s (140 k-points, spin-polarised, light settings) to 25 s (420 k-points) on 16 vCPUs, summing to 3.0 min.", "Our DFT code, r²SCAN relaxation (16 atoms, 180 k-points, 5 steps): 9 s on 16 vCPUs (AMD EPYC).", "Our DFT code, r²SCAN single point with band energies (16 atoms, 192 k-points, bands at 195 k-points): 15 s on 16 vCPUs (AMD EPYC).", "Our DFT code, r²SCAN single point with density of states (16 atoms, 108 k-points, 864-point k-mesh for the density of states): 25 s on 16 vCPUs (Intel Xeon).", "Our DFT code, r²SCAN+SOC single point with density of states (16 atoms, 108 k-points, 864-point k-mesh for the density of states): 2.9 min on 16 vCPUs (Intel Xeon).", "Together these used 1.9 vCPU-hours."]}}